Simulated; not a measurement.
{"series": "Capture at the levels of Sr_Hf–Sr_Hf in Hf₀.₅Zr₀.₅O₂ in hafnia's polar orthorhombic form, with Hf and Zr in alternate (001) planes", "what_changes": "the charge", "about": "These values are gathered from the members' own records, and the series may have further members that aren't given here. A pair of members is compared in the methods that have both. The methods disagree on it if two put it in opposite orders, each by more than any stated margin, and it's otherwise too close to tell if one is within that margin. Signs are counted likewise. A percentage is null where the mean size is within the margin. Agreement between methods doesn't show that they're right.", "quantities": [{"quantity": "the level above the valence band, in eV", "methods_and_checks": ["DFT, in supercells of 120 to 224 sites, with the screened hybrid HSE06, r²SCAN with 1/ε∞ of exact exchange (DD-r²SCAN), the middle-range hybrid HISS and plain r²SCAN. Each has its own band edges and its own curves, along the line between the two charges' minima. A small v is a vacancy. HSE06's levels passed their lab check, missing 55 measured ones, mostly in Si, Ge and GaN, by 0.13 eV on average (10% of the gap), while HISS's and r²SCAN's failed it. HSE06's differences within a host missed by 0.14 eV, nearly their own mean size, its only three in oxides were about 0.4 eV too shallow, and no gate oxide or silicon nitride was checked."], "members": [{"member": "(+1/0)", "HSE06": 0.76, "DD-r²SCAN": 1.13, "HISS": 1.22}, {"member": "(-1/-2)", "note": "-1 is never the stable charge. Its own record has further notes.", "HSE06": 1.09, "DD-r²SCAN": 1.47, "HISS": 1.55, "r²SCAN": 0.45}, {"member": "(-2/-3)", "note": "-3 is never the stable charge. Its own record has further notes.", "HSE06": 1.85, "DD-r²SCAN": 1.99, "HISS": 2.36, "r²SCAN": 0.84}]}, {"quantity": "the mean of the two charges' relaxation energies, in eV", "methods_and_checks": ["DFT, in supercells of 120 to 224 sites, with the screened hybrid HSE06, r²SCAN with 1/ε∞ of exact exchange (DD-r²SCAN), the middle-range hybrid HISS and plain r²SCAN. Each has its own band edges and its own curves, along the line between the two charges' minima. A small v is a vacancy. These missed their lab check: 20 in HSE06, mostly in GaN, were too large by 0.17 eV on average (53% of their mean), as an offset and not a factor, though changes within a host were good to 28%."], "members": [{"member": "(+1/0)", "note": "HSE06's, DD-r²SCAN's and r²SCAN's rest on an extended curve.", "HSE06": 1.4, "DD-r²SCAN": 1.45, "HISS": 1.54, "r²SCAN": 0.98}, {"member": "(-1/-2)", "note": "-1 is never the stable charge. Its own record has further notes. r²SCAN's rests on an extended curve.", "HSE06": 1.36, "DD-r²SCAN": 1.44, "HISS": 1.59, "r²SCAN": 1.12}, {"member": "(-2/-3)", "note": "-3 is never the stable charge. Its own record has further notes. HSE06's, DD-r²SCAN's, HISS's and r²SCAN's rest on an extended curve.", "HSE06": 3.28, "DD-r²SCAN": 3.36, "HISS": 3.89, "r²SCAN": 2.51}], "agreement": {"margin": 0.03, "all methods": {"on_each_member's_sign": {"disagree": 0}}, "DD-r²SCAN against HSE06": {"on_each_member's_sign": {"disagree": 0}, "on_each_pair's_order": {"disagree": 0}, "mean_difference": 0.07, "mean_absolute_difference_as_percent_of_the_mean_size": 3.5, "mean_absolute_difference_in_changes_between_members_as_percent_of_their_mean_size": 1.6}, "HISS against HSE06": {"on_each_member's_sign": {"disagree": 0}, "mean_difference": 0.327, "mean_absolute_difference_as_percent_of_the_mean_size": 16.2, "mean_absolute_difference_in_changes_between_members_as_percent_of_their_mean_size": 24.5}, "r²SCAN against HSE06": {"on_each_member's_sign": {"disagree": 0}, "mean_difference": -0.477, "mean_absolute_difference_as_percent_of_the_mean_size": 23.7, "mean_absolute_difference_in_changes_between_members_as_percent_of_their_mean_size": 27.6}}}, {"quantity": "the classical barrier to capturing an electron, in eV, where the level is in the gap and the curves give one under 2.5", "methods_and_checks": ["DFT, in supercells of 120 to 224 sites, with the screened hybrid HSE06, r²SCAN with 1/ε∞ of exact exchange (DD-r²SCAN), the middle-range hybrid HISS and plain r²SCAN. Each has its own band edges and its own curves, along the line between the two charges' minima. A small v is a vacancy. These missed their lab check: half of 16 in HSE06 were 0.12 to 2.3 eV where the measured activation energy is under 0.09, so a high one doesn't show that the real capture is slow."], "members": [{"member": "(+1/0)", "note": "r²SCAN's rests on an extended curve."}, {"member": "(-1/-2)", "note": "-1 is never the stable charge. Its own record has further notes. r²SCAN's rests on an extended curve."}, {"member": "(-2/-3)", "note": "-3 is never the stable charge. Its own record has further notes. HSE06's and HISS's rest on an extended curve.", "HSE06": 0.01, "HISS": 0.01}]}, {"quantity": "the classical barrier to capturing a hole, in eV, where the level is in the gap and the curves give one under 2.5", "methods_and_checks": ["DFT, in supercells of 120 to 224 sites, with the screened hybrid HSE06, r²SCAN with 1/ε∞ of exact exchange (DD-r²SCAN), the middle-range hybrid HISS and plain r²SCAN. Each has its own band edges and its own curves, along the line between the two charges' minima. A small v is a vacancy. These missed their lab check: half of 16 in HSE06 were 0.12 to 2.3 eV where the measured activation energy is under 0.09, so a high one doesn't show that the real capture is slow."], "members": [{"member": "(+1/0)", "note": "HSE06's, DD-r²SCAN's and r²SCAN's rest on an extended curve.", "HSE06": 0.05, "DD-r²SCAN": 0.01, "HISS": 0.01}, {"member": "(-1/-2)", "note": "-1 is never the stable charge. Its own record has further notes. HSE06's, DD-r²SCAN's, HISS's and r²SCAN's rest on an extended curve.", "HSE06": 0.0, "DD-r²SCAN": 0.01, "HISS": 0.0, "r²SCAN": 0.06}, {"member": "(-2/-3)", "note": "-3 is never the stable charge. Its own record has further notes.", "DD-r²SCAN": 0.09}]}]}